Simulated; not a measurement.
{"formula": "V12NiAl3", "space_group": "Pmmm", "property": "magnetic moments under pressure", "method": {"name": "r²SCAN, from cells of slightly less and more volume with the shape and atoms relaxed, at 0 K", "program": "dft", "known_error": "In our tests of r²SCAN on three strongly magnetic metals, the net moment's fall with pressure was within 12% of the measured one in two of them, but three times too small in YFe₂, and in 29 crystals whose d ln m/d ln V was 1 or more, another meta-GGA found no magnetic order in half, and typically differed by a factor of two in the rest."}, "caution": "Some of these results are doubtful; see the notes after them.", "structure": {"cell": {"a": 4.711, "b": 4.742, "c": 9.552}, "sites": [["V", "2m", 0, 0.2553, 0], ["V", "2n", 0, 0.2362, 0.5], ["V", "2s", 0.5, 0, 0.1145], ["V", "2s", 0.5, 0, 0.3681], ["V", "4x", 0.2541, 0.5, 0.2436], ["Ni", "1f", 0.5, 0.5, 0], ["Al", "1h", 0.5, 0.5, 0.5], ["Al", "2q", 0, 0, 0.2485]], "relaxed_in": "r²SCAN", "starting_structure": "a calculated one from the Alexandria database"}, "values": {"log_moment_slope_with_log_volume": null, "hydrostatic_bulk_modulus_GPa": 166}, "ground_state": {"method": "r²SCAN", "program": "dft", "energy_above_hull_meV_per_atom": 80, "magnetic_order": "ferrimagnetic", "kind_of_order_is_decided_in_this_method": false}, "notes_on_the_results": {"notes": ["With 2% less and more volume (steps of 0.02 in ln V), and the shape and atoms relaxed, in the same magnetic order, the pressure changes by +3.64 and −3.01 GPa, which is a bulk modulus of 166 GPa. Each 1% of volume changes a by 0.36%, b by 0.30% and c by 0.35%.", "The integral of the spin density's size, which is 0.20 μB per atom, changes by −36.94% when squeezed and by +73.88% when stretched. Those make no single slope, as where the spin state changes. The squeezed side alone gives a d ln m/d ln V of 18.47 and the stretched side 36.94, and neither counts as a result.", "Its elastic constants didn't settle whether the structure is mechanically stable, and these results are for it with its symmetry kept.", "The remaining notes are on the crystal's structure and ground state.", "The magnetic order is undecided, since the lowest states are too close to rank with confidence. DFT often gives a metal weak moments that the real one lacks, so this one's may not be real."]}, "run_times": {"this_property": ["r²SCAN relaxation in a fixed cell, 10 runs (16 atoms, 448 k-points, spin-polarised): from 61 s to 4.8 min (both of those: 4 steps) on 16 vCPUs, summing to 25 min."]}}